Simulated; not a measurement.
{"formula": "SrYbH2Cl2", "space_group": "P4mm", "property": "Bader charges", "method": {"name": "r²SCAN, with Bader's analysis of the density", "program": "our DFT code", "known_error": "In our tests on over 100 crystals, our DFT code's and VASP's mean charges of an element differed by 0.01 e in the median, and by about 0.3 e at most, in perchlorates, where our DFT code's match a calculation with all the electrons."}, "notes": ["A Bader charge is not an oxidation state: in a salt it's usually smaller, and in an alloy it also counts how the atoms share the space.", "Our own script averages the atoms' charges, and gives any maximum of the density on a bond between two like atoms of a non-metal or metalloid to those atoms.", "The values leave out spin–orbit coupling.", "The remaining notes are on the crystal's structure and ground state.", "r²SCAN binds trivalent Yb too weakly, by about 0.6 eV for each Yb atom beyond its usual error, and divalent YbCl₂ by 0.4, in our tests against measurement.", "r²SCAN puts ytterbium's filled 4f states too high, so the real gap may be much wider than r²SCAN's.", "The ground state's two gaps alone don't show whether spin–orbit coupling has inverted the bands.", "With spin–orbit coupling a gap in r²SCAN is usually too narrow, unless the bands are inverted, so it needn't be nearer the real one than the gap without."], "values": {"mean_charges_e": {"Sr": 1.54, "Yb": 1.55, "H": -0.72, "Cl": -0.83}, "mean_basin_volumes_Å3": {"Sr": 17.4, "Yb": 16.4, "H": 10.1, "Cl": 26.5}}, "structure": {"cell": {"a": 3.939, "c": 6.896}, "sites": [["Sr", "1a", 0, 0, 0], ["Yb", "1b", 0.5, 0.5, 0.3983], ["H", "2c", 0.5, 0, 0.212], ["Cl", "1a", 0, 0, 0.5436], ["Cl", "1b", 0.5, 0.5, 0.8376]], "relaxed_in": "r²SCAN", "starting_structure": "a calculated one from the Open Quantum Materials Database"}, "ground_state": {"method": "r²SCAN", "program": "our DFT code", "energy_above_hull_meV_per_atom": 44, "magnetic_order": "none"}, "run_times": {"this_property": ["Our DFT code, r²SCAN single point with Bader charges (6 atoms, 384 k-points): 10 s on 4 vCPUs (Intel Xeon)."]}}